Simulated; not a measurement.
{"series": "Selective deposition: each precursor, with no inhibitor, on two surfaces. The first is bare Ru(0001), and the second is amorphous HfO₂ with 6.7 F per nm²", "what_changes": "the precursor", "about": "These values are gathered from the members' own records, and the series may have further members that aren't given here. A pair of members is compared in the methods that have both. The methods disagree on it if two put it in opposite orders, each by more than any stated margin, and it's otherwise too close to tell if one is within that margin. Signs are counted likewise. A percentage is null where the mean size is within the margin. Agreement between methods doesn't show that they're right.", "quantities": [{"quantity": "the precursor's binding energy on the first clean surface less that on the second, in eV, which is negative where the first binds it more strongly", "methods_and_checks": ["Plane-wave PAW DFT, on periodic slabs. Learned potentials quenched any glass and proposed the poses and paths, and r²SCAN+rVV10 refined the lowest, so it gives the structures, bond lengths and charges. The other functionals' energies are single points on those structures, with hybrids only where the slab has a gap. A lower pose or path may exist, and only a few sorts of first reaction were searched. This method's transition states missed our check against measurements: r²SCAN+rVV10 put 18 of 19, mostly of small molecules on silicon and metals, lower against the gas than experiments do, and was off by 0.38 eV on average (76% of their mean size, or 3.7 decades in a rate at 250 °C), and rev-vdW-DF2 by 0.30 eV (59%). A second check judged r²SCAN+rVV10's mean errors by pass marks that we fixed beforehand. Its measurements are mostly of small molecules, and its desorptions mostly of weakly bound ones, near 200 K. The 55 free-energy barriers to desorption from metals were 22% off, mostly too high, which passes, but is no better than guessing one value for all (rev-vdW-DF2 was 30% off, mostly too low, and misses). Without Au and Ag r²SCAN+rVV10's error is 32%, which would miss. The 31 on bare oxides and graphite were 18% off, which passes (rev-vdW-DF2 was 29% off, and misses). The 20 prefactors of desorption were 1.5 decades off, mostly too high, which only just passes, but is no better than guessing one value for all. The 16 free-energy barriers to a first reaction on metals were 26% off, mostly too low, which misses (rev-vdW-DF2 was 26% off, mostly too low, and misses). The 14 free-energy barriers to a layer's decomposition on metals were 51% off, mostly too high, which misses, and is no better than guessing one value for all (rev-vdW-DF2 was 50% off, and misses). The worst was four times too high, in a perfect layer that left its fragments no free site, and 3 more layers gave no value. The 10 chances that a precursor reacts at a collision were 4.2 decades off, too high in 8, which misses, and is no better than guessing one value for all (rev-vdW-DF2 was 4.0 decades off, too high in 8, and misses). About half of those references are our estimates from the dose that saturates a face, whereas the calculation is for its best site. The 12 chances that H₂ or CH₄ reacts at a collision with a metal were 1.6 decades off, too high in 12, which passes (rev-vdW-DF2 was 1.0 decades off, too high in 10, and passes). The 43 full layers' densities were 27% off, which misses. On metals the outcome was right for 42 of 43 molecules that react on heating, and 18 of 27 that leave whole, which misses. Another 5 of its slowest cases hadn't ended. No rate was checked for a precursor of Mo, Ru or Hf, on a native oxide, or for any precursor on a layer. These are calculated steps on ideal slabs, and no forecast of whether or where a film grows, even where the methods agree. A rule that we built on such steps called 22 of 50 published cases of selective deposition rightly (44%), where always saying “no selectivity” gets 25."], "members": [{"member": "Ru(EtCp)₂ [bis(ethylcyclopentadienyl)ruthenium]", "note": "Its binding on Ru(0001) has these doubts. The bound molecule comes within 2.3 Å of its periodic image, so its energy includes that contact. The bound molecule has a bond far longer than in the gas (Ru–C, by 114%), so it's only loosely called whole. Its binding, and the barriers that count from it, are those of a molecule that has already opened or partly come apart. Its binding on fluorinated HfO₂ has these doubts. The bound molecule comes within 2.7 Å of its periodic image, so its energy includes that contact.", "r²SCAN+rVV10": -1.71, "rev-vdW-DF2": -1.59, "optB88-vdW": -1.14}, {"member": "Ru(dmbd)(CO)₃ [tricarbonyl(2,3-dimethylbutadiene)ruthenium]", "r²SCAN+rVV10": -2.93, "rev-vdW-DF2": -2.59, "optB88-vdW": -2.0}, {"member": "Ru(tmm)(CO)₃ [tricarbonyl(trimethylenemethane)ruthenium]", "note": "Its binding on Ru(0001) has these doubts. The bound molecule has a bond far longer than in the gas (Ru–C, by 61%), so it's only loosely called whole. Its binding, and the barriers that count from it, are those of a molecule that has already opened or partly come apart.", "r²SCAN+rVV10": -3.09, "rev-vdW-DF2": -2.73, "optB88-vdW": -2.12}, {"member": "RuO₄ [ruthenium tetroxide]", "note": "Its binding on Ru(0001) has these doubts. The search for poses also met a reacted state (RuO₄ → RuO₂* + O* + O*) at about -6.7 eV in r²SCAN+rVV10, below the bound molecule and every product on the surface that is given. No path to it is given, so the molecule may be held more firmly than these values and rates suggest. One of its paths starts from a minimum at about -5.3 eV in r²SCAN+rVV10, which lies below the bound molecule but wasn't counted as whole. A molecule that settles there is held more firmly, and may face higher barriers, than is given.", "r²SCAN+rVV10": -3.71, "rev-vdW-DF2": -3.33, "optB88-vdW": -3.18}]}, {"quantity": "log₁₀ of the precursor's uptake on the first surface over that on the second, at 250 °C", "methods_and_checks": ["Plane-wave PAW DFT, on periodic slabs. Learned potentials quenched any glass and proposed the poses and paths, and r²SCAN+rVV10 refined the lowest, so it gives the structures, bond lengths and charges. The other functionals' energies are single points on those structures, with hybrids only where the slab has a gap. A lower pose or path may exist, and only a few sorts of first reaction were searched. Rates are by transition-state theory, with the precursor at 10 Pa, and some vibrations only estimated. They can't exceed the collisions, so methods that reach that limit agree whatever their barriers. The precursor's uptake is how often an empty site gains it for at least a second. Where the bound molecule stays that long, every collision is assumed to count, less any that a calculated saddle before that state turns back. Otherwise it's the collisions times the chance of its likeliest reaction that leaves its central atom there. It has a range where a product can fall back or carry that atom off, or where the whole molecule, if it ignored its neighbours, would fill most sites but leaves within a second, as the further step that uses that state up takes a second or no time. Where r²SCAN+rVV10 has a by-product leave within that second, its calculated exit is the further step, and gives no range. A method that gives a member such a range has no value for it, so the tallies leave it out, and can overstate the agreement. An H that splits off on a metal is assumed not to return. rev-vdW-DF2 and optB88-vdW are close kin, so their agreement shows little. A star marks what is bound to the surface, and ·H a molecule or ligand that has taken up a hydrogen. This method's transition states missed our check against measurements: r²SCAN+rVV10 put 18 of 19, mostly of small molecules on silicon and metals, lower against the gas than experiments do, and was off by 0.38 eV on average (76% of their mean size, or 3.7 decades in a rate at 250 °C), and rev-vdW-DF2 by 0.30 eV (59%). A second check judged r²SCAN+rVV10's mean errors by pass marks that we fixed beforehand. Its measurements are mostly of small molecules, and its desorptions mostly of weakly bound ones, near 200 K. The 55 free-energy barriers to desorption from metals were 22% off, mostly too high, which passes, but is no better than guessing one value for all (rev-vdW-DF2 was 30% off, mostly too low, and misses). Without Au and Ag r²SCAN+rVV10's error is 32%, which would miss. The 31 on bare oxides and graphite were 18% off, which passes (rev-vdW-DF2 was 29% off, and misses). The 20 prefactors of desorption were 1.5 decades off, mostly too high, which only just passes, but is no better than guessing one value for all. The 16 free-energy barriers to a first reaction on metals were 26% off, mostly too low, which misses (rev-vdW-DF2 was 26% off, mostly too low, and misses). The 14 free-energy barriers to a layer's decomposition on metals were 51% off, mostly too high, which misses, and is no better than guessing one value for all (rev-vdW-DF2 was 50% off, and misses). The worst was four times too high, in a perfect layer that left its fragments no free site, and 3 more layers gave no value. The 10 chances that a precursor reacts at a collision were 4.2 decades off, too high in 8, which misses, and is no better than guessing one value for all (rev-vdW-DF2 was 4.0 decades off, too high in 8, and misses). About half of those references are our estimates from the dose that saturates a face, whereas the calculation is for its best site. The 12 chances that H₂ or CH₄ reacts at a collision with a metal were 1.6 decades off, too high in 12, which passes (rev-vdW-DF2 was 1.0 decades off, too high in 10, and passes). The 43 full layers' densities were 27% off, which misses. On metals the outcome was right for 42 of 43 molecules that react on heating, and 18 of 27 that leave whole, which misses. Another 5 of its slowest cases hadn't ended. No rate was checked for a precursor of Mo, Ru or Hf, on a native oxide, or for any precursor on a layer. Such calculations failed our test of whether they predict a measured selectivity. A kinetic rule, which we fixed beforehand, turned their energies into a call of growth on one surface, on the other, or with no selectivity. It was right for 22 of 50 published cases (44%), where always saying “no selectivity” is right for 25. Of the 25 selective cases it got 6 and had 3 backwards, and it called 9 of the other 25 selective. Where all the functionals agreed it was right for 19 of 38. On 24 further cases it got 11, as does that same guess. This tests the slabs, the energies and that rule together, and says nothing of any one energy's accuracy. The simpler comparisons of rates that are given here weren't tested themselves, and neither they nor the methods' agreement should be read as a forecast of whether or where a film grows. Each surface is one small, ideal patch, which is taken to stay as it is. A rate is that of the most reactive site that was found, however scarce, so a face with few such sites can seem as reactive as one with many. Steps, grain boundaries, dirt, later reactions, the precursor's decomposition in the gas and the growth of nuclei are left out, so a ratio of first steps' rates isn't a film's selectivity."], "members": [{"member": "Ru(dmbd)(CO)₃ [tricarbonyl(2,3-dimethylbutadiene)ruthenium]", "note": "By r²SCAN+rVV10, on Ru(0001) the precursor binds by 4.1 eV and stays, and is assumed to be taken up at every collision, which is an upper limit, as any barrier on its way in is left out. On fluorinated HfO₂ the precursor is taken up by reacting (Ru(dmbd)(CO)₃ → Ru(dmbd)(CO)₂* + CO), at about 10^-3 s⁻¹. Its calculated uptake is at least tenfold faster on Ru(0001) by all 3 methods.", "r²SCAN+rVV10": 7.5, "rev-vdW-DF2": 10.6, "optB88-vdW": 6.9}, {"member": "Ru(tmm)(CO)₃ [tricarbonyl(trimethylenemethane)ruthenium]", "note": "By r²SCAN+rVV10, on Ru(0001) the precursor binds by 4.2 eV and stays, and is assumed to be taken up at every collision, which is an upper limit, as any barrier on its way in is left out. On Ru(0001) its bound state already has a bond far longer than in the gas, and so is partly reacted. On fluorinated HfO₂ the precursor is taken up by reacting (Ru(tmm)(CO)₃ → Ru(tmm)(CO)₂* + CO), at about 10^-8 s⁻¹. Its calculated uptake is at least tenfold faster on Ru(0001) by all 3 methods. Its binding on Ru(0001) has these doubts. The bound molecule has a bond far longer than in the gas (Ru–C, by 61%), so it's only loosely called whole. Its binding, and the barriers that count from it, are those of a molecule that has already opened or partly come apart.", "r²SCAN+rVV10": 11.9, "rev-vdW-DF2": 14.5, "optB88-vdW": 11.3}, {"member": "RuO₄ [ruthenium tetroxide]", "note": "By r²SCAN+rVV10, on Ru(0001) the precursor binds by 4.8 eV and stays, and is assumed to be taken up at every collision, which is an upper limit, as any barrier on its way in is left out. On fluorinated HfO₂ the precursor is taken up by reacting (F* + RuO₄ → RuO₄F*, bound by one of its O in the place of that F), at under 10^-10 s⁻¹, or at about 10^-7 s⁻¹ if that product, which can fall back, is used up at once. Its calculated uptake is at least tenfold faster on Ru(0001) by all 3 methods. Its binding on Ru(0001) has these doubts. The search for poses also met a reacted state (RuO₄ → RuO₂* + O* + O*) at about -6.7 eV in r²SCAN+rVV10, below the bound molecule and every product on the surface that is given. No path to it is given, so the molecule may be held more firmly than these values and rates suggest. One of its paths starts from a minimum at about -5.3 eV in r²SCAN+rVV10, which lies below the bound molecule but wasn't counted as whole. A molecule that settles there is held more firmly, and may face higher barriers, than is given."}]}]}